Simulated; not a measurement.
{"formula": "Sr3La3YTe8", "space_group": "R-3m", "property": "orbital make-up of the electronic states", "method": {"name": "r²SCAN+rVV10, with Löwdin's projections of the states", "program": "our DFT code", "known_error": "In our tests on 61 crystals, our DFT code and VASP agreed within 0.05 eV on a centre and 1 point on a share nine times in ten, but another choice of orbitals often changes a share by 10 to 60% of itself, and typically moves a centre by 0.1 eV, or by 0.3 for an early metal's d and 0.7 for a metal's p."}, "notes": ["Our DFT code projects the states on free atoms' orbitals, made orthogonal by Löwdin's method, and our own script averages over energy, so counts and shares are approximate.", "A shell's centre is the mean energy of the middle 80% of its filled states, over all its element's atoms, and its marks are the means around their 10% and 90% points. Its count includes its share of the bonds, so a formally empty shell has one too.", "Energies are from the Fermi level, and states are counted down to −12 eV, or −17 for La 5d, Y 4d, Te 5s and Te 5p. A shell may have gaps between its marks, so its centre is a mean and needn't be a level. Weight in a distant band can pull a mark far out, and the centre too.", "Densities of states are of both spins, and are converged to about 5%, except beside narrow peaks and in dips. Those at the Fermi level are averaged over about 0.1 eV, so beside a steep edge they take in its tail.", "The rest of the states lies in shells that aren't named, such as most elements' outer s, or in no orbital, as between the atoms. Most metals' empty p shells aren't projected on, so their neighbours' counts and shares take in part of that weight.", "The empty d shell of Sr is projected on for the shares, and not for the counts.", "The d shells of Sr, La and Y are wide enough to take in part of the neighbours' states, so their weight in the filled states and at the Fermi level can be too high.", "The f shell of La is empty in the free atom, so its count is mixed in from other states, and its weight in the filled states and at the Fermi level depends much on the projection.", "These states are calculated without spin–orbit coupling, which would split Te 5p."], "values": {"filled_shells": {"La 5d": {"electrons_per_atom": 2.0, "centre_eV": null, "lower_mark_eV": null, "upper_mark_eV": -0.2}, "La 4f": {"electrons_per_atom": 0.2, "centre_eV": -2.8, "lower_mark_eV": -4.4, "upper_mark_eV": -0.6}, "Y 4d": {"electrons_per_atom": 1.9, "centre_eV": null, "lower_mark_eV": null, "upper_mark_eV": -1.7}, "Te 5s": {"electrons_per_atom": 1.7, "centre_eV": -11.9, "lower_mark_eV": -12.3, "upper_mark_eV": -11.7}, "Te 5p": {"electrons_per_atom": 4.8, "centre_eV": -3.54, "lower_mark_eV": -4.6, "upper_mark_eV": -2.7}}, "states_at_the_fermi_level_per_eV_per_atom": 0.35, "mean_states_per_eV_per_atom_in_ranges_from_the_fermi_level": {"−1.5 to 0 eV": 0.089, "−0.3 to 0 eV": 0.3, "0 to 0.3 eV": 0.42, "0 to 1.5 eV": 2.15}, "shares_at_the_fermi_level_percent": {"La 5d": 55, "Sr 4d": 18, "Y 4d": 7, "Te 5p": 7, "La 4f": 7, "the rest": 5}, "states_at_the_fermi_level_per_eV_per_atom_of_its_element": {"Sr 4d": 0.33, "La 5d": 0.98, "La 4f": 0.12, "Y 4d": 0.38, "Te 5s": 0.002, "Te 5p": 0.047}}, "structure": {"cell": {"a": 9.127, "c": 22.924}, "sites": [["Sr", "9d", 0.5, 0, 0.5], ["La", "9e", 0.5, 0, 0], ["Y", "3a", 0, 0, 0], ["Te", "6c", 0, 0, 0.2511], ["Te", "18h", 0.1622, 0.8378, 0.079]], "relaxed_in": "r²SCAN+rVV10", "starting_structure": "a calculated one from the Alexandria database"}, "ground_state": {"method": "r²SCAN+rVV10", "program": "our DFT code", "energy_above_hull_meV_per_atom": 35, "magnetic_order": "none"}, "notes_on_the_results": {"notes": ["Part of La 5d lies far down, among the s bands, which pull its lower mark down to −9.2 eV, and can pull its centre too, which comes out at −3.52 eV, so neither is given as a value.", "Part of Y 4d lies far down, among the s bands, which pull its lower mark down to −9.4 eV, and can pull its centre too, which comes out at −3.72 eV, so neither is given as a value.", "Within 1.5 eV of the Fermi level the density of states, per eV and atom and averaged over about 0.1 eV, is highest (7.30) at +1.20 eV. It stays above half of that from +1.07 to +1.38 eV. Unaveraged, it is under 0.002, as in a gap or a very light band, from about −2.04 to −0.69 eV.", "The remaining notes are on the crystal's structure and ground state.", "The ground state's Fermi level lies about 0.7 eV above a gap of about 1.4 eV, with 2 electrons between them for every 15 atoms."]}, "run_times": {"this_property": ["Our DFT code, r²SCAN+rVV10 single point with density of states, 2 runs (15 atoms, 5×5×5 k-mesh, 9×9×9 k-mesh for the density of states): 51 to 54 s each on 16 vCPUs (AMD EPYC).", "Of these, the runs added for the analysis of the shells (methods run: r²SCAN+rVV10) used 14 vCPU-minutes.", "Of these, the runs added for the analysis of the Fermi level (methods run: r²SCAN+rVV10) used 14 vCPU-minutes.", "A calculation may also rest on runs that weren't added for it."]}}